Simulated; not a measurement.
{"formula": "HfFe4B2", "space_group": "P4_2/mnm", "property": "magnetic ground state among collinear orders", "method": {"name": "r²SCAN", "program": "dft", "known_error": "On metals of V to Ni other than oxides and halides in our tests, it told rightly whether a magnet has a net moment or is an antiferromagnet in 82 of 96, made strong magnets' net moments 14% too large on average, and gave moments to 13 of 22 that have no magnetic order. Its competing phases and elements may have used any of our builds. Put on one zero, their energies agreed within 0.13 meV per atom in nine of ten, but about one magnetic run in fifty ended in another state."}, "notes": ["The moments are spins alone, and a site's is that within a sphere whose radius is about 0.4 of its atom's shortest bond.", "The values with spin–orbit coupling rest on a further run, with no atom moved and the spins started along c. All the others leave it out.", "The polarisation is averaged over about 0.1 eV.", "Moments that are too large can reverse the polarisation's sign, as they do in iron.", "r²SCAN puts the magnetic metals Cr, Fe and Co too low in energy beside many of their compounds, so one that has been made can seem unstable, most of all where that element is among its competing phases.", "In our tests r²SCAN made most magnetic metals' net moments too large, a few by over half. A weak moment can be several times too large, and even a large one may not be real."], "caution": "Some of these results are doubtful; see the notes after them.", "values": {"magnetic_order": "ferromagnetic", "kind_of_order_is_decided_in_this_method": true, "net_moment_μB_per_formula_unit": 8.4, "magnetisation_T": 1.29, "site_moments_μB": {"Hf": -0.18, "Fe": 2.27, "B": -0.13}, "spin_polarisation_at_fermi_level_percent": 12, "with_spin_orbit": {"sizes_of_spin_moments_μB": {"Hf": 0.17, "Fe": 2.29}, "net_spin_moment_μB_per_formula_unit": 8.51}, "without_it_on_the_same_k_points": {"sizes_of_spin_moments_μB": {"Hf": 0.17, "Fe": 2.29}, "net_spin_moment_μB_per_formula_unit": 8.52}, "list_of_orders": [{"order": "parallel spins", "energy_meV_per_magnetic_atom": 0}, {"order": "spins opposed in half of the Fe–Fe pairs at 2.43 Å, none at 2.44 Å and 1/6 at 4.08 Å", "energy_meV_per_magnetic_atom": 30}, {"order": "spins opposed in all of the Fe–Fe pairs at 2.43 Å, none at 2.44 Å and 1/3 at 4.08 Å", "energy_meV_per_magnetic_atom": 83}, {"order": "spins opposed in none of the Fe–Fe pairs at 2.43 Å, half at 2.44 Å and all at 4.08 Å", "energy_meV_per_magnetic_atom": 123}]}, "structure": {"cell": {"a": 7.002, "c": 3.095}, "sites": [["Hf", "2a", 0, 0, 0], ["Fe", "8i", 0.1717, 0.5833, 0], ["B", "4f", 0.289, 0.289, 0]], "relaxed_in": "r²SCAN", "starting_structure": "a calculated one from the Alexandria database"}, "ground_state": {"method": "r²SCAN", "program": "dft", "energy_above_hull_meV_per_atom": 152}, "notes_on_the_results": {"notes": ["By their coarse meshes of k-points, the list's energies can be several meV off.", "This is the lowest state found from 28 collinear starts. The list's distances and energies, per Fe, are from rougher runs with fewer k-points, on the structure relaxed from parallel spins. With the two compared states relaxed and with the full k-points, the best other state lies 27 meV per Fe higher. The list leaves out further states, from +133 up."]}}